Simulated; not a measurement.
{"formula": "C8H20AuF6N4P", "space_group": "C2/m", "property": "band gap", "method": {"name": "HSE06, without phonons or spin–orbit coupling, but for the values that name the coupling", "program": "dft", "known_error": "In our tests on crystals of molecules or rare-gas atoms, HSE06's gap was 2 to 4.6 eV narrower than our G₀W₀'s and 3.8 narrower than one measured band gap, though 0.3 above one edge of absorption."}, "notes": ["HSE06's band edges were sought on its k-mesh, at points where the ground state's bands lie at or near their edges, and where its own levels pointed to a narrower gap. So a place that symmetry doesn't fix is usually taken from those bands, and is only rough.", "The change that spin–orbit coupling makes to the gap is from HSE06 made self-consistent with it.", "Coordinates of k are in the reciprocal axes of the conventional cell."], "values": {"band_gap_eV": 4.66, "gap_type": "indirect", "valence_top_at": "zone-boundary point k = (1, 0, 0)", "conduction_bottom_at": "near k = (0, 0.65, 0)", "least_direct_gap_eV": 4.78, "least_direct_gap_at": "zone-boundary point k = (1, 0, 0)", "band_gap_with_spin_orbit_eV": 4.62, "least_direct_gap_with_spin_orbit_eV": 4.73}, "structure": {"cell": {"a": 12.133, "b": 6.965, "c": 8.543, "beta": 98.71}, "sites": [["N", "4i", 0.2128, 0, 0.2189], ["N", "4i", 0.2412, 0, 0.9623], ["H", "4i", 0.1139, 0, 0.768], ["H", "4i", 0.2039, 0, 0.4584], ["H", "4i", 0.2963, 0, 0.253], ["H", "4i", 0.4021, 0, 0.9077], ["H", "8j", 0.0942, 0.1279, 0.3433], ["H", "8j", 0.1118, 0.3722, 0.9169], ["H", "8j", 0.2364, 0.1272, 0.7392], ["Au", "2a", 0, 0, 0], ["C", "4i", 0.1464, 0, 0.3473], ["C", "4i", 0.1694, 0, 0.0662], ["C", "4i", 0.2046, 0, 0.792], ["C", "4i", 0.3616, 0, 0.0127], ["P", "2d", 0, 0.5, 0.5], ["F", "4i", 0.4166, 0, 0.6306], ["F", "8j", 0.075, 0.3358, 0.5993]], "relaxed_in": "r²SCAN+rVV10", "starting_structure": "a measured one from the Crystallography Open Database"}, "ground_state": {"method": "r²SCAN+rVV10", "program": "dft", "energy_above_hull_meV_per_atom": 154, "band_gap_eV": 3.68, "band_gap_with_spin_orbit_eV": 3.63, "magnetic_order": "none"}, "notes_on_the_results": {"notes": ["The remaining notes are on the crystal's structure and ground state.", "Its volume ends 5% smaller than in the measured structure from which it began. The calculation leaves out thermal and zero-point expansion."]}, "run_times": {"this_property": ["HSE06 single point with band energies, 2 runs (40 atoms): 13 s (18 k-points, bands at 5 k-points) and 30 s (16 k-points, bands at 1 k-point) on 16 vCPUs.", "HSE06+SOC single point with band energies (40 atoms, 16 k-points, bands at 1 k-point): 50 s on 32 vCPUs (Intel Xeon).", "Together these used 38 vCPU-minutes."]}}